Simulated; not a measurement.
{"film": "amorphous In–Zn oxide (In:Zn = 2:1)", "defect": "one added H", "method": "Plane-wave PAW DFT in VASP 6.6.1, with the potentials In_d, Ga_d_GW, Zn, O and H, at 450 eV, in a periodic amorphous cell of about 72 metal atoms, made self-consistent at the one k-point (¼, ¼, ¼). Each run begins with a rough one in PBEsol, which in a charged cell gives a BRMIX warning, as it starts from neutral atoms. Every run is a single point at a structure that r²SCAN relaxed in our DFT code, in a cell that a learned potential had quenched. A defect's structure is a minimum from a search about one site. It needn't be the lowest there, nor its charge the stable one. The cell has one defect for about 100 O, and a uniform background cancels any charge. Its O are matched to the perfect film's by the least movement, which also names any vacant site, and a distance from the defect is from the nearest of that site and its H. r²SCAN and LAK are meta-GGAs, and HSE06 is a screened hybrid. A hyperfine coupling, as ESR or ENDOR sees it, is between the cell's one unpaired electron and a nucleus, with the atoms at rest, scalar relativity and no spin–orbit coupling. It has an isotropic (Fermi contact) part and a dipolar one, and its principal values include both. The core's polarisation is included for O, and left out for the metals. The nuclear g-factors are 5.586 for ¹H, −0.758 for ¹⁷O, 1.231 for ¹¹⁵In, 1.344 for ⁶⁹Ga and 0.350 for ⁶⁷Zn, from PySCF's table. An atom's spin is that within its own sphere, so the atoms' spins add up to less than one, and H's small sphere holds only about 37% of a neutral H atom's. The spread is the share of the atoms over which the spin lies, by the participation ratio of their spins' sizes. The pattern's standard deviation is that in field of all the ESR lines together, resolved splittings included, from the couplings of all the cell's In, Ga and H, taken as those isotopes, over all directions, at a g of 2 and in a much greater field. It isn't one line's width, and where one nucleus gives most of it, ESR may see separate lines. In, Ga and Zn count as bonded to O within 2.65, 2.35 and 2.5 Å, and to H within 2.45, 2.2 and 2.25, and H to O within 1.3. Sites with no such form, which can be most of them, give no value. Two sites that lead to one form count once, and a quantity is over those that have it in all its methods.", "film's_making": "The film is modelled by 8 cubic, periodic and stoichiometric cells of 168 atoms, with no surface and no hydrogen of their own. A learned potential cooled each from a melt, at 30 K/ps from 1,900 to 700 K, at no pressure. Most compositions were cooled more slowly, but those like this one then tend to crystallise. r²SCAN relaxed the cells to zero pressure, though a cube keeps a shear stress of about 1 GPa, and aged them: it put a vacancy (neutral, and +2) or a proton at each O, or a hydride beside each metal atom, relaxed, undid that and relaxed again, and kept any form that was over 0.04 eV lower with no O–O or metal–metal bond. A wider search can still find lower ones. A sputtered or ALD film isn't made so, and its structure may differ.", "known_errors": "Such a form is almost never the stable one, and many sites have none. Of about 2,100, 99% lay over the mean of the two neighbouring charges in HSE06, and a neutral H atom by 1.7 to 3.2 eV. In eight small radicals in r²SCAN, each element's largest principal values were on average within 3% of those of PySCF with all electrons. In another, whose spin lies in a p orbital of O, r²SCAN's isotropic part there was 50% too large, and HSE06's 4%. At a Zn with spin in its d shell, the core's term that is left out can exceed the isotropic coupling. In six defects' cells in r²SCAN, four k-points moved the largest isotropic coupling by at most 3%, though in three the gap closed, so a larger cell, which wasn't tried, might not hold the electron so. LAK's and HSE06's values are at r²SCAN's structure, and would differ at their own. No second code has repeated a film.", "lab_check": "Against the largest principal values at ten nuclei, of interstitial Zn in ZnSe, H in CaF₂, muonium in MgO and the radicals ZnH, GaO and InO, HSE06's median miss was 5%, with eight within 30%, which passes our bars of 15% and three quarters. r²SCAN's was 5%, and LAK's 6%. But the only Ga and In among them, in GaO and InO, were 46 and 68% too small in HSE06, 30 and 44% in r²SCAN, and 10 and 12% in LAK. We found no measured coupling of a vacancy, or in a film.", "summary_of": "Hyperfine couplings", "density_g/cm³": 6.48, "cells": 2, "the standard deviation of the whole ESR pattern at charge 0 (with a neutral H atom or a hole on O), in mT": {"values": 4, "how_many_of_those_are_of_a_form_that": {"relaxes to another structure in HSE06, and ionises": 4}, "mean": {"r²SCAN": 21.0, "LAK": 20.4, "HSE06": 23.5}, "standard_deviation": {"r²SCAN": 5.1, "LAK": 3.8, "HSE06": 6.9}, "least": {"r²SCAN": 16.9, "LAK": 17.3, "HSE06": 18.5}}, "¹H's isotropic coupling at an H that isn't a hydroxyl's at charge 0 (with a neutral H atom or a hole on O), in MHz": {"values": 4, "how_many_of_those_are_of_a_form_that": {"relaxes to another structure in HSE06, and ionises": 4}, "mean": {"r²SCAN": 835, "LAK": 823, "HSE06": 928}, "standard_deviation": {"r²SCAN": 85, "LAK": 94, "HSE06": 64}, "most": {"r²SCAN": 957, "LAK": 957, "HSE06": 1020}}, "⁶⁷Zn's isotropic coupling at the metal with the most spin at charge 0 (with a neutral H atom or a hole on O), in MHz": {"values": 4, "how_many_of_those_are_of_a_form_that": {"relaxes to another structure in HSE06, and ionises": 4}, "mean": {"r²SCAN": -51, "LAK": -51, "HSE06": -50}, "standard_deviation": {"r²SCAN": 23, "LAK": 23, "HSE06": 27}, "most": {"r²SCAN": -29, "LAK": -31, "HSE06": -24}}}